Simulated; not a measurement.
{"formula": "FeCo2Ir9", "space_group": "P4/mmm", "property": "Mössbauer parameters", "of": {"nucleus": "193Ir"}, "method": {"name": "r²SCAN", "program": "dft", "known_error": "These runs use the DFT code's usual PAW data, as the ground state did."}, "notes": ["The hyperfine field rests on the calculated magnetic order, leaves out its orbital and dipolar parts, which can be as large, and isn't given as a value. It has hardly been tested at this nucleus, and may be several times off.", "Spin–orbit coupling is left out, which can move the gradients at and beside Ir. In our tests it moved some heavy elements' by next to nothing, and Bi's in Bi₂Se₃ by over half.", "The gradients are those of the magnetic state, whose order, uneven filling of the orbitals or slight distortion can give a site a gradient or an asymmetry that the structure's symmetry forbids.", "The remaining notes are on the crystal's structure and ground state.", "r²SCAN puts the magnetic metals Cr, Fe and Co too low in energy beside many of their compounds, so one that has been made can seem unstable, most of all where that element is among its competing phases.", "r²SCAN can give a metal moments that are too large, or that the real one lacks, and can choose the wrong order."], "caution": "Some of these results are doubtful; see the notes after them.", "values": {"sites": {"Ir1": {"isomer_shift_mm_per_s": 0.36, "quadrupole_splitting_mm_per_s": -0.64, "Vzz_1e21_V_per_m2": -4.14, "asymmetry": 0, "Vzz_axis": "along c", "contact_hyperfine_field_T": null}, "Ir2": {"isomer_shift_mm_per_s": 0.4, "quadrupole_splitting_mm_per_s": -1.28, "Vzz_1e21_V_per_m2": -8.3, "asymmetry": 0.06, "Vzz_axis": "at right angles to c", "contact_hyperfine_field_T": null}, "Ir3": {"isomer_shift_mm_per_s": 0.39, "quadrupole_splitting_mm_per_s": -0.98, "Vzz_1e21_V_per_m2": -6.37, "asymmetry": 0, "Vzz_axis": "along c", "contact_hyperfine_field_T": null}, "Ir4": {"isomer_shift_mm_per_s": 0.43, "quadrupole_splitting_mm_per_s": -1.19, "Vzz_1e21_V_per_m2": -7.73, "asymmetry": 0.08, "Vzz_axis": "at right angles to c", "contact_hyperfine_field_T": null}}, "mean_isomer_shift_mm_per_s": 0.41}, "structure": {"cell": {"a": 3.8, "c": 11.329}, "sites": [["Fe", "1a", 0, 0, 0], ["Co", "2g", 0, 0, 0.333], ["Ir", "1c", 0.5, 0.5, 0], ["Ir", "2e", 0, 0.5, 0.5], ["Ir", "2h", 0.5, 0.5, 0.334], ["Ir", "4i", 0, 0.5, 0.1678]], "relaxed_in": "r²SCAN", "starting_structure": "a calculated one from the Alexandria database"}, "ground_state": {"method": "r²SCAN", "program": "dft", "energy_above_hull_meV_per_atom": 46, "magnetic_order": "antiferromagnetic"}, "notes_on_the_results": {"notes": ["The parameters are for atoms at rest. Velocities are for the γ ray of 73 keV. The splitting has the sign of eQVzz, for the ground level's tabulated quadrupole moment Q of +751 mb (Stone, IAEA, INDC(NDS)-0833, 2021). A site's number counts its element's sites in the structure's order.", "At Ir1, a coarser mesh of k-points changes the quadrupole splitting by 0.04 mm/s.", "At Ir1 the calculation gives a contact hyperfine field of zero.", "At Ir2 the calculation gives a contact hyperfine field of zero.", "At Ir3 the calculation gives a contact hyperfine field of zero.", "At Ir4 the calculation gives a contact hyperfine field of zero.", "By Löwdin's projections in the DFT code, Ir2's d orbitals hold 7.93 electrons, and dxy + dx²−y² − (dxz + dyz)/2 − dz² is +0.08, with z along the axis of Vzz; Ir3's d orbitals hold 7.93 electrons, and dxy + dx²−y² − (dxz + dyz)/2 − dz² is +0.10, with z along the axis of Vzz; Ir4's d orbitals hold 7.94 electrons, and dxy + dx²−y² − (dxz + dyz)/2 − dz² is +0.08, with z along the axis of Vzz. These counts move charge from anions to cations, so they compare only between sites with like neighbours, and to about 0.03 electron. A positive imbalance makes Vzz more positive, but uneven p orbitals, which aren't counted, often outweigh it.", "The isomer shift is against Ir metal, from the density at the nucleus by a straight line that is fitted to the measured shifts of 7 sites. So few sites make the known error itself unsure, and five of them are complex ions, which we calculated in salts of our own choice."]}, "run_times": {"this_property": ["r²SCAN single point with electric field gradients (24 atoms, 576 k-points, spin-polarised): 3.5 min on 16 vCPUs (Intel Xeon).", "r²SCAN single point with electric field gradients on a coarser k-mesh as a check (24 atoms, 294 k-points, spin-polarised): 3.5 min on 16 vCPUs (Intel Xeon).", "r²SCAN single point (24 atoms, 294 k-points, spin-polarised): 34 s on 16 vCPUs (AMD EPYC).", "Together these used 2.0 vCPU-hours."]}}